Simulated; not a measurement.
{"formula": "Sr3In2(PO4)4", "space_group": "P2_1/c", "property": "refractive index and optical absorption", "method": {"name": "r²SCAN by independent particles, moved to HSE06's gap, without excitons, local fields, phonons or spin–orbit coupling", "program": "dft", "known_error": "In our tests on 54 crystals with direct gaps over 1.2 eV, it missed the refractive index measured below the gap by 3% on average, while Abbe numbers were about a quarter too high, and absorption near the edge was often only half the measured."}, "notes": ["The remaining notes are on the crystal's structure and ground state.", "The gap in r²SCAN is typically 20 to 30% too narrow, by our tests."], "values": {"refractive_index_at_long_wavelengths": 1.66, "electronic_permittivity": 2.74, "refractive_index_at_589_nm": 1.67, "birefringence_at_long_wavelengths": 0.003, "birefringence_at_589_nm": 0.002, "abbe_number": 69, "onset_of_direct_absorption_at_1_per_μm_eV": 6.73, "onset_above_band_gap_eV": 0.83, "onset_of_direct_absorption_at_10_per_μm_eV": 7.41, "direct_absorption_at_589_nm_per_μm": 0, "efficiency_of_an_ideal_solar_cell_0.5_μm_thick_by_direct_absorption_percent": 0.0}, "structure": {"cell": {"a": 8.721, "b": 9.716, "c": 8.89, "beta": 116.03}, "sites": [["Sr", "2a", 0, 0, 0], ["Sr", "4e", 0.2493, 0.158, 0.4483], ["In", "4e", 0.265, 0.6359, 0.27], ["P", "4e", 0.0321, 0.6333, 0.8499], ["P", "4e", 0.4098, 0.5784, 0.6954], ["O", "4e", 0.0408, 0.5087, 0.2303], ["O", "4e", 0.0749, 0.704, 0.7163], ["O", "4e", 0.0972, 0.2236, 0.6251], ["O", "4e", 0.1932, 0.5979, 0.0098], ["O", "4e", 0.2833, 0.6204, 0.5166], ["O", "4e", 0.3257, 0.0377, 0.2474], ["O", "4e", 0.4155, 0.0407, 0.7963], ["O", "4e", 0.4485, 0.7048, 0.816]], "relaxed_in": "r²SCAN", "starting_structure": "a guess, made by putting other elements into another crystal's structure, and relaxing or resizing it with learned potentials"}, "ground_state": {"method": "r²SCAN", "program": "dft", "energy_above_hull_meV_per_atom": 0, "magnetic_order": "none"}, "notes_on_the_results": {"notes": ["Every transition is moved up by 1.15 eV, which makes the least direct gap 5.90 eV, as in HSE06. That is also its band gap.", "The transition across r²SCAN's least direct gap, at Γ, is forbidden or nearly so: its Kane energy 2|p|²/m is under 0.01 eV. The first transition at that point whose mean Kane energy is 1 eV or more lies 1.46 eV higher.", "Direct absorption that is under 1 per μm, but can still matter in a thick piece, begins at the least direct gap of 5.90 eV.", "Some polarisation reaches 1 per μm at 6.62 eV, and at 6.93 eV all of them do, a spread of 0.31 eV. The first polarisation lies along b and the last nearly perpendicular to the ab plane, 90° apart.", "Up to 13 eV, the mean ε₂, smoothed by 0.1 eV, has a peak of 3.0 at 10.5 eV.", "The onsets share the error of HSE06's gap. In our tests on crystals other than halides to which it gave 4 to 6 eV, HSE06 missed 14 measured band gaps by 0.4 eV on average, nearly always too narrow, and 28 edges of absorption by as much, either way."]}, "run_times": {"this_property": ["HSE06 single point with band energies (50 atoms, 8 k-points, bands at 4 k-points): 55 s on 32 vCPUs (Intel Xeon).", "r²SCAN single point with independent-particle optics (50 atoms, 36 k-points, 348 bands, k·p interpolation between the k-points): 2.2 min on 16 vCPUs (Intel Xeon).", "r²SCAN single point with independent-particle optics (50 atoms, 36 k-points, 1 k-point for the optics, 123 empty bands): 54 s on 16 vCPUs (Intel Xeon).", "Together these used 79 vCPU-minutes."]}}